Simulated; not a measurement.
{"formula": "K5La4Si4O16F", "space_group": "I-4", "property": "band gap", "method": {"name": "HSE06, without phonons or spin–orbit coupling, but for the values that name the coupling", "program": "dft"}, "structure": {"cell": {"a": 12.515, "c": 5.537}, "sites": [["K", "2a", 0, 0, 0], ["K", "8g", 0.0928, 0.3971, 0.4996], ["La", "8g", 0.1179, 0.8147, 0.5141], ["Si", "8g", 0.1035, 0.2456, 0.0078], ["O", "8g", 0.0364, 0.2062, 0.245], ["O", "8g", 0.0494, 0.199, 0.7608], ["O", "8g", 0.1149, 0.3758, 0.9963], ["O", "8g", 0.1995, 0.7752, 0.9549], ["F", "2b", 0, 0, 0.5]], "relaxed_in": "r²SCAN", "starting_structure": "a calculated one from the Materials Project"}, "values": {"band_gap_eV": 6.92, "gap_type": "direct", "valence_top_at": "Γ", "conduction_bottom_at": "Γ", "least_direct_gap_eV": 6.92, "band_gap_with_spin_orbit_eV": 6.88}, "ground_state": {"method": "r²SCAN", "program": "dft", "energy_above_hull_meV_per_atom": 0, "band_gap_eV": 5.56, "magnetic_order": "none"}, "notes_on_the_results": {"notes": ["The gap with spin–orbit coupling is HSE06's, less the 0.04 eV that the coupling takes from the gap in r²SCAN on this structure."], "on_the_method": {"known_error": "In our tests on 19 crystals other than halides to which it gave over 6 eV, HSE06 missed the measured gap, mostly an edge of absorption, by 0.65 eV on average, and was usually too narrow."}}, "run_times": {"this_property": ["HSE06 single point with band energies (30 atoms, 24 k-points, bands at 3 k-points): 66 s on 16 vCPUs (AMD EPYC).", "r²SCAN+SOC single point with band energies (30 atoms, 24 k-points, with a search for the band edges over many further k-points): 1.8 min on 16 vCPUs (AMD EPYC).", "Together these used 46 vCPU-minutes.", "Of these, the runs added for a study of the band edges with spin–orbit coupling (methods run: r²SCAN+SOC) used 29 vCPU-minutes.", "A calculation may also rest on runs that weren't added for it."]}}